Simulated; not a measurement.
{"formula": "Ti5Rh6Cu", "space_group": "Immm", "property": "electric field gradients and quadrupole couplings", "method": {"name": "r²SCAN", "program": "dft", "known_error": "In our tests on 74 crystals, 83 quadrupole couplings of various elements lay typically 10% from the measured ones, and within 25% four times in five, though small ones can be far off."}, "notes": ["The gradients are for atoms at rest. Vzz is the tensor's principal value of largest size. A coupling is the size of eQVzz/h, for the isotope's tabulated quadrupole moment Q (Stone, IAEA, INDC(NDS)-0833, 2021). A site's number counts its element's sites in the structure's order."], "caution": "Some of these results are doubtful; see the notes after them.", "structure": {"cell": {"a": 4.176, "b": 6.658, "c": 12.42}, "sites": [["Ti", "2a", 0, 0, 0], ["Ti", "4i", 0, 0, 0.3533], ["Ti", "4j", 0.5, 0, 0.1773], ["Rh", "4h", 0, 0.2721, 0.5], ["Rh", "8l", 0, 0.2368, 0.1687], ["Cu", "2d", 0.5, 0, 0.5]], "relaxed_in": "r²SCAN", "starting_structure": "a calculated one from the Alexandria database"}, "values": {"sites": {"Ti1": {"Vzz_1e21_V_per_m2": -2.34, "asymmetry": 0.36, "isotope": "49Ti", "quadrupole_coupling_size_MHz": 14.0, "highest_NQR_line_MHz": 2.95}, "Ti2": {"Vzz_1e21_V_per_m2": 1.7, "asymmetry": 0.18, "isotope": "49Ti", "quadrupole_coupling_size_MHz": 10.1, "highest_NQR_line_MHz": 2.16}, "Ti3": {"Vzz_1e21_V_per_m2": -0.9, "asymmetry": 0.57, "isotope": "49Ti", "quadrupole_coupling_size_MHz": 5.38, "highest_NQR_line_MHz": 1.11}, "Rh1": {"Vzz_1e21_V_per_m2": -2.19, "asymmetry": 0.48}, "Rh2": {"Vzz_1e21_V_per_m2": 4.52, "asymmetry": 0.51}, "Cu": {"Vzz_1e21_V_per_m2": -0.71, "asymmetry": 0.51, "Vzz_axis": "along b", "isotope": "63Cu", "quadrupole_coupling_size_MHz": 3.76, "highest_NQR_line_MHz": 1.96}}}, "ground_state": {"method": "r²SCAN", "program": "dft", "energy_above_hull_meV_per_atom": 15, "magnetic_order": "none"}, "notes_on_the_results": {"notes": ["By Löwdin's projections, Cu's d orbitals hold 9.70 electrons, and dxy + dx²−y² − (dxz + dyz)/2 − dz² is 0.00, with z along the axis of Vzz. These counts move charge from anions to cations, so they compare only between sites with like neighbours, and to about 0.03 electron. A positive imbalance makes Vzz more positive, but uneven p orbitals, which aren't counted, often outweigh it.", "At Ti1, Ti2, Ti3, Rh1 and Rh2, a coarser mesh of k-points may change the gradient by up to a quarter, or by 0.04 × 10²¹ V/m² where it is small."]}, "run_times": {"this_property": ["r²SCAN single point with electric field gradients (12 atoms, 1,080 k-points): 20 s on 16 vCPUs (AMD EPYC).", "r²SCAN single point with electric field gradients (12 atoms, 480 k-points): 37 s on 4 vCPUs (AMD EPYC).", "r²SCAN single point (12 atoms, 480 k-points): 53 s on 4 vCPUs (AMD EPYC).", "Together these used 11 vCPU-minutes."]}}